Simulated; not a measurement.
{"formula": "RhGa3", "space_group": "P4_2/mnm", "property": "an error bar on a formation energy", "method": {"name": "BEEF-vdW's ensemble, starting from the crystal as relaxed in r²SCAN", "program": "VASP 6.6.1", "settings": {"compare": "elements"}, "run_in": "BEEF-vdW", "as_run": ["Energies in BEEF-vdW, by VASP. Each spread is one standard deviation over its ensemble of functionals, with the structures and densities held.", "The crystal was relaxed again in BEEF-vdW, without spin, as its ground state had no moments, and its volume grew by 6.2%."], "by_quantity": ["formation energy: BEEF-vdW, with its ensemble's spread"], "in_general": "The crystal, its elements and competing phases are relaxed in BEEF-vdW, which has an ensemble of variants (Wellendorff et al., 2012). All variants are GGAs with the same dispersion, so their spread misses shared errors. Of our 124 nonmagnetic compounds, 65% had a measured enthalpy within one spread. BEEF-vdW's formation enthalpies averaged 0.18 eV per atom too shallow for insulators, 0.12 for carbides, nitrides and borides, and about right for intermetallics. VASP gives the energies, their parts, forces and stresses, and ASE makes the ensemble's members from the parts. Our own scripts step the structures to their minima, take differences between phases, and work out the members' spread and shares."}, "notes": ["Energies in BEEF-vdW, by VASP. Each spread is one standard deviation over its ensemble of functionals, with the structures and densities held.", "It wasn't set against any competing phase."], "values": {"formation_energy_in_BEEF-vdW_in_eV_per_atom": -0.382, "spread_of_the_formation_energy_over_BEEF-vdW's_ensemble_in_eV_per_atom": 0.083}, "structure": {"cell": {"a": 6.482, "c": 6.58}, "sites": [["Rh", "4f", 0.1597, 0.1597, 0], ["Ga", "4c", 0, 0.5, 0], ["Ga", "8j", 0.357, 0.357, 0.2489]], "relaxed_in": "r²SCAN", "starting_structure": "a calculated one from the Materials Project"}, "notes_on_the_results": {"notes": ["The crystal was relaxed again in BEEF-vdW, without spin, as its ground state had no moments, and its volume grew by 6.2%.", "Formation energy: −0.382 eV per atom, with a spread of 0.083, from fcc Rh (space group Fm-3m) and α-Ga (space group Cmce)."], "on_the_method": {"uncertainty_of_the_calculation": {"formation energy": "0.08 eV per atom"}}}, "run_times": {"this_calculation": ["VASP, BEEF-vdW single point, 2 runs (16 atoms): 30 s (3×3×3 k-mesh, light settings) and 3.8 min (150 k-points) on 32 vCPUs (AMD EPYC).", "The learned potential PET-OMat, finite-difference Hessian to precondition DFT's relaxation, 2 runs (16 atoms): 10 to 13 s each on 4 vCPUs (AMD EPYC).", "VASP, BEEF-vdW relaxation, 2 runs (16 atoms): 4.8 min (150 k-points, 3 steps) and 5.7 min (5×5×5 k-mesh, 4 steps) on 32 vCPUs.", "VASP, BEEF-vdW single point with its error ensemble (16 atoms, 150 k-points): 1.8 min on 32 vCPUs (AMD EPYC).", "VASP, BEEF-vdW single point with its error ensemble, 2 runs: 28 s (1 atom, 20×20×20 k-mesh) and 2.6 min (4 atoms, 1,440 k-points) on 16 vCPUs.", "Together these used 9.7 vCPU-hours."]}}